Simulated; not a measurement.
{"formula": "Zr3Ni4Bi2Sb2", "space_group": "I-42m", "property": "Seebeck coefficient against doping and temperature", "of": {"carriers": "holes"}, "method": {"name": "Boltzmann equation at a constant relaxation time, on r²SCAN's bands with spin–orbit coupling", "program": "The DFT code and BoltzTraP2 26.3.1", "known_error": "In our tests on 18 doped crystals with gaps under 1 eV in r²SCAN, it missed 76 measured coefficients by 24 μV/K in the median, and nine in ten by under 100."}, "notes": ["BoltzTraP2 interpolated the bands from 188 k-points that symmetry leaves distinct, and misses further points near the edges by about 2 meV.", "In an intermetallic compound of a transition metal, HSE06 can make the gap far too wide.", "Each mass is that of one parabolic band with as many holes and the same conductivity or Seebeck coefficient. Those are of the holes alone, and count the undoped crystal's own among them.", "While one sign of carrier conducts, the coefficient depends on how the relaxation time changes with energy, and not on its length. The second set of values has scattering in proportion to the density of states, which in doped crystals missed measurements by more, nearly always falling short, and sometimes had the wrong sign.", "The highest power factor is sought among the dopings of 10¹⁷ to 10²¹ per cm³ that give the coefficient the carriers' own sign, and leave the Fermi level within 0.5 eV of the gap.", "Doping only moves the Fermi level in the static crystal's bands, which is crude at 10²¹ per cm³. Phonon drag and polarons are left out, and whether the crystal can be so doped or so heated isn't calculated.", "The remaining notes are on the crystal's structure and ground state.", "Without spin–orbit coupling, the gap in r²SCAN of a compound of Pb, Bi or Po can be far wider than the real one, as it is in PbTe and Bi₂Te₃."], "caution": "Some of these results are doubtful; see the notes after them.", "values": {"net_doping_per_cm3": [1e+18, 1e+19, 1e+20, 1e+21], "seebeck_coefficient_microvolt_per_K": {"300 K": [542, 344, 149, 39], "600 K": [383, 410, 218, 78], "900 K": [-52, 182, 272, 118]}, "seebeck_coefficient_with_scattering_by_density_of_states_microvolt_per_K": {"300 K": [519, 323, 133, -45], "600 K": [381, 376, 181, -14], "900 K": [37, 211, 216, 28]}, "seebeck_coefficient_by_axis_microvolt_per_K": {"a": {"300 K": [543, 344, 149, 29], "600 K": [466, 408, 214, 64], "900 K": [81, 266, 265, 103]}, "c": {"300 K": [513, 318, 154, 171], "600 K": [-490, 492, 405, 223], "900 K": [-439, -305, 393, 242]}}, "conductivity_over_relaxation_time_1e18_per_ohm_m_s": {"300 K": [0.039, 0.39, 3.8, 23], "600 K": [0.049, 0.34, 3.2, 20], "900 K": [0.4, 0.46, 2.4, 16]}, "conductivity_over_relaxation_time_by_axis_1e18_per_ohm_m_s": {"a": {"300 K": [0.058, 0.58, 5.7, 32], "600 K": [0.067, 0.5, 4.7, 28], "900 K": [0.45, 0.58, 3.4, 22]}, "c": {"300 K": [0.0014, 0.014, 0.11, 4.6], "600 K": [0.013, 0.021, 0.22, 5.2], "900 K": [0.3, 0.2, 0.39, 5.3]}}, "undoped_seebeck_coefficient_microvolt_per_K": {"300 K": 116, "600 K": -6, "900 K": -83}, "undoped_seebeck_coefficient_with_scattering_by_density_of_states_microvolt_per_K": {"300 K": -152, "600 K": 49, "900 K": 11}, "undoped_seebeck_coefficient_by_axis_microvolt_per_K": {"a": {"300 K": 408, "600 K": 189, "900 K": 51}, "c": {"300 K": -1095, "600 K": -646, "900 K": -446}}, "undoped_conductivity_over_relaxation_time_1e18_per_ohm_m_s": {"300 K": 5.1e-05, "600 K": 0.035, "900 K": 0.4}, "undoped_conductivity_over_relaxation_time_by_axis_1e18_per_ohm_m_s": {"a": {"300 K": 6.2e-05, "600 K": 0.041, "900 K": 0.44}, "c": {"300 K": 3e-05, "600 K": 0.025, "900 K": 0.32}}, "undoped_carriers_of_each_sign_per_cm3": {"300 K": 710000000000000.0, "600 K": 5.3e+17, "900 K": 7.1e+18}, "fermi_level_below_the_valence_band_top_eV": {"300 K": [-0.1, -0.04, 0.03, 0.23], "600 K": [-0.25, -0.14, -0.01, 0.19], "900 K": [-0.29, -0.24, -0.08, 0.15]}, "conductivity_mass_in_electron_masses": {"300 K": [0.72, 0.72, 0.74, 1.2], "600 K": [0.84, 0.84, 0.87, 1.4], "900 K": [1.1, 1.1, 1.2, 1.7]}, "seebeck_mass_in_electron_masses": {"300 K": [1.5, 1.4, 1.3, 1.3], "600 K": [1.3, 1.2, 1.2, 1.3], "900 K": [1.3, 1.3, 1.3, 1.5]}, "highest_power_factor_over_relaxation_time_1e10_W_per_m_K2_s": {"300 K": 8.6, "600 K": 16, "900 K": 25}, "doping_at_that_power_factor_per_cm3": {"300 K": 8e+19, "600 K": 2e+20, "900 K": 4e+20}, "seebeck_coefficient_at_that_power_factor_microvolt_per_K": {"300 K": 171, "600 K": 170, "900 K": 164}, "gap_of_these_bands_eV": 0.56}, "structure": {"cell": {"a": 6.12, "c": 12.205}, "sites": [["Zr", "2a", 0, 0, 0], ["Zr", "4d", 0, 0.5, 0.25], ["Ni", "8i", 0.2379, 0.2379, 0.1334], ["Bi", "4c", 0, 0.5, 0], ["Sb", "4e", 0, 0, 0.2619]], "relaxed_in": "r²SCAN", "starting_structure": "a calculated one from the Open Quantum Materials Database"}, "ground_state": {"method": "r²SCAN", "program": "dft", "energy_above_hull_meV_per_atom": 0, "magnetic_order": "none"}, "notes_on_the_results": {"notes": ["The undoped crystal's own electrons and holes change the coefficient by 10 μV/K or more up to 10¹⁸ per cm³ at 600 K and up to 10¹⁹ at 900 K, and the second set's often at heavier doping and lower temperature too. Those values, of which some even have their sign reversed, hang on the gap, and on giving electrons and holes the same relaxation time. HSE06 gives these bands a gap of 0.59 eV.", "The bands have a gap of 0.56 eV, against a gap of 0.58 eV without spin–orbit coupling.", "Within 0.3 eV of their top, the valence bands have maxima at the zone-boundary point k = (0.5, 0.5, 0) (2 valleys), at Γ (one valley, 0.20 eV lower) and at Γ (one valley, 0.22 eV lower). Here k is in the reciprocal axes of the conventional cell. Valleys with a barrier of under 15 meV between them count as one.", "The undoped values hang on the gap, and the coefficient above all on the assumption that electrons and holes have the same relaxation time. At 300, 600 and 900 K the two sets disagree even in its sign, so the bands alone don't settle it. At 300 K they hold only for a perfect crystal, since a real one's defects can outnumber so few carriers. At 300 K the coefficient can be tens of μV/K off, since the sums count no state over 18 kT from the Fermi level.", "The values without an axis are for grains of all orientations side by side. It can conduct under 5% as well along c as it does at best, so the coefficient there is of little use, and a few carriers of the other sign can set it."]}, "run_times": {"this_property": ["r²SCAN+SOC single point with band energies, 3 runs (11 atoms, 75 k-points): from 21 s (bands at 27 k-points) to 57 s (bands at 109 k-points) on 16 vCPUs (AMD EPYC), summing to 2.1 min.", "BoltzTraP2, band interpolation and Boltzmann transport (11 atoms, 24 bands, 188 irreducible k-points): 9 s on 4 vCPUs (Intel Xeon).", "BoltzTraP2, band interpolation and search for valleys (11 atoms, 24 bands, 188 irreducible k-points): 3 s on 4 vCPUs (Intel Xeon).", "Together these used 35 vCPU-minutes."]}}